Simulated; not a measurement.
{"formula": "Sc2Co2Ge", "space_group": "C2/c", "property": "magnetic moments under pressure", "method": {"name": "r²SCAN, from cells of slightly less and more volume with the shape and atoms relaxed, at 0 K", "program": "dft", "known_error": "In our tests of r²SCAN on three strongly magnetic metals, the net moment's fall with pressure was within 12% of the measured one in two of them, but three times too small in YFe₂, and in 29 crystals whose d ln m/d ln V was 1 or more, another meta-GGA found no magnetic order in half, and typically differed by a factor of two in the rest."}, "notes": ["The remaining notes are on the crystal's structure and ground state.", "r²SCAN puts the magnetic metals Cr, Fe and Co too low in energy beside many of their compounds, so one that has been made can seem unstable, most of all where that element is among its competing phases.", "r²SCAN can give a metal moments that are too large, or that the real one lacks, and can choose the wrong order."], "values": {"log_moment_slope_with_log_volume": 2.9, "hydrostatic_bulk_modulus_GPa": 114}, "structure": {"cell": {"a": 8.787, "b": 5.069, "c": 7.259, "beta": 104.4}, "sites": [["Sc", "8f", 0.1482, 0.1505, 0.1474], ["Co", "8f", 0.1402, 0.3564, 0.5018], ["Ge", "4e", 0, 0.6492, 0.25]], "relaxed_in": "r²SCAN", "starting_structure": "a calculated one from the Alexandria database"}, "ground_state": {"method": "r²SCAN", "program": "dft", "energy_above_hull_meV_per_atom": 103, "magnetic_order": "antiferromagnetic"}, "notes_on_the_results": {"notes": ["With 2% less and more volume (steps of 0.02 in ln V), and the shape and atoms relaxed, in the same magnetic order, the pressure changes by +2.39 and −2.19 GPa, which is a bulk modulus of 114 GPa. Each 1% of volume changes a by 0.29%, b by 0.43% and c by 0.27%, and the angles too.", "The integral of the spin density's size, which is 0.62 μB per atom, changes by −5.79% when squeezed and by +5.82% when stretched, so d ln m/d ln V is 2.90."]}, "run_times": {"this_property": ["r²SCAN relaxation in a fixed cell, 7 runs (10 atoms, 576 k-points, spin-polarised): from 88 s (2 steps) to 4.2 min (4 steps) on 16 vCPUs (Intel Xeon), summing to 17 min."]}}